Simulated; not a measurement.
{"formula": "K2Mg2TeO6", "space_group": "C2/m", "property": "relaxed structure and formation energy", "method": {"name": "r²SCAN", "program": "dft", "known_error": "On oxides and halides in our tests, it missed measured formation enthalpies by 0.07 eV per atom and volumes by 1% on average. Its competing phases and elements may have used any of our builds. Put on one zero, their energies agreed within 0.13 meV per atom in nine of ten, but about one magnetic run in fifty ended in another state."}, "notes": ["A learned potential took the relaxation's first steps, and DFT finished it. No distortion of lower symmetry was looked for, except any that an order of spins or orbitals brings, so the crystal may be unstable against one.", "The values with spin–orbit coupling rest on a further run, with no atom moved. All the others leave it out.", "The hull is built from a list of measured and predicted phases of these elements, in the same method. Most of those were relaxed by a learned potential and then loosely by DFT, which in a few left the potential's cell as it was.", "A label such as O1 counts that element's sites, in the structure's order.", "The formation energy is relative to bcc K, hcp Mg, trigonal Te and O₂ molecules.", "Our list of phases has no other structure of this formula, so none was compared.", "The gap in r²SCAN is typically 20 to 30% too narrow, by our tests."], "structure": {"cell": {"a": 5.357, "b": 9.147, "c": 6.515, "beta": 107.88}, "sites": [["K", "4g", 0, 0.1745, 0], ["Mg", "4h", 0, 0.335, 0.5], ["Te", "2c", 0, 0, 0.5], ["O", "4i", 0.2445, 0, 0.3328], ["O", "8j", 0.2142, 0.1556, 0.6698]], "relaxed_in": "r²SCAN", "before_relaxation": {"source": "a calculated one, made by putting other elements into a structure from the Materials Project or the Crystallography Open Database and relaxing it with the learned potential PET-OMat", "space_group": "C2/m", "cell": {"a": 5.424, "b": 9.279, "c": 6.616, "beta": 108.67}, "sites": [["K", "4g", 0, 0.1735, 0], ["Mg", "4h", 0, 0.3349, 0.5], ["Te", "2c", 0, 0, 0.5], ["O", "4i", 0.2429, 0, 0.3329], ["O", "8j", 0.2171, 0.1557, 0.6706]]}}, "values": {"formation_energy_eV_per_atom": -2.104, "energy_above_hull_meV_per_atom": 0, "cohesive_energy_eV_per_atom": 4.33, "band_gap_eV": 3.86, "gap_is_direct": false, "least_direct_gap_eV": 4.16, "density_g_per_cm3": 3.83, "volume_Å3_per_atom": 13.81, "magnetic_order": "none", "formation_energy_with_spin_orbit_eV_per_atom": -2.098, "band_gap_with_spin_orbit_eV": 3.86, "least_direct_gap_with_spin_orbit_eV": 4.16, "dimensions_of_bonding": 3, "is_polar": false, "nearest_neighbours_Å": {"Te–O": 1.94, "Mg–O": 2.1, "K–O": 2.69}, "neighbours": {"K": "6 O (2 at 2.69, 2 at 2.71 and 2 at 2.74 Å)", "Mg": "6 O (2 at 2.10, 2 at 2.11 and 2 at 2.15 Å) [MgO₆ octahedron, angles 78 to 99°]", "Te": "6 O (2 at 1.94 and 4 at 1.95 Å) [TeO₆ octahedron, angles 86 to 94°]", "O1": "1 Te at 1.94 Å, 2 Mg at 2.10 Å and 2 K at 2.69 Å", "O2": "1 Te at 1.95 Å, 2 Mg at 2.11 and 2.15 Å and 2 K at 2.71 and 2.74 Å"}, "shortest_distances_of_other_pairs_Å": {"K–K": 3.01, "Mg–Mg": 3.02, "K–Mg": 3.53}, "lowest_mixture_of_other_formulas": [{"formula": "K2TeO4", "space_group": "C2/c", "share_of_atoms": 0.636, "formation_energy_eV_per_atom": -1.558, "structure_is_from": "our own calculations"}, {"formula": "MgO", "space_group": "Fm-3m", "share_of_atoms": 0.364, "formation_energy_eV_per_atom": -2.973, "structure_is_from": "the Materials Project"}], "energy_above_that_mixture_meV_per_atom": -31}, "notes_on_the_results": {"notes": ["Through its 6 O, Mg shares edges with 3 Mg and 3 Te. Through its 6 O, Te shares edges with 6 Mg. That count leaves out K.", "The relaxed crystal is itself among the listed phases, one from Alexandria.", "No moments survive from a start with parallel spins.", "The band gap is indirect, from the zone-boundary point k = (0, 1, 0) to Γ. The least direct gap lies at Γ. Here k is in the reciprocal axes of the conventional cell."]}, "run_times": {"relaxation_and_ground_state": ["r²SCAN single point, 3 runs (11 atoms): from 8 s (63 k-points, spin-polarised) to 11 s (240 k-points) on 4 vCPUs, summing to 28 s.", "r²SCAN relaxation (11 atoms, 63 k-points, 5 steps): 16 s on 4 vCPUs (Intel Xeon Platinum 8124M).", "r²SCAN single point with band energies, 2 runs (11 atoms, 63 k-points): 9 s (bands at 135 k-points) and 10 s (bands at 10 k-points) on 4 vCPUs.", "r²SCAN+SOC single point with band energies (11 atoms, 45 k-points, bands at 12 k-points): 10 s on 16 vCPUs (AMD EPYC).", "Together these used 6.9 vCPU-minutes."]}}